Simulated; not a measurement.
{"formula": "AlN", "space_group": "P6_3mc", "property": "relaxed structure and ground state", "method": {"name": "BEEF-vdW", "program": "VASP 6.6.1", "in_general": "The crystal is relaxed with density functional theory in VASP, a plane-wave PAW code, using BEEF-vdW, a nonlocal van der Waals functional that was trained on molecules, solids and surfaces, with spin. DFT starts from a learned potential's guess (PET-MAD or PET-OMat) where that lies near the starting structure, and from the starting structure too where the guess goes far. A few collinear magnetic orders are tried wherever a moment survives, and the relaxation keeps the starting symmetry unless such an order lowers it. All this is at 0 K, for perfectly ordered crystals, without zero-point energy, spin–orbit coupling or a Hubbard U. VASP gives the energies, forces and stresses, and our own optimiser moves the atoms and the cell, with the stress corrected for the finite cutoff."}, "structure": {"cell": {"a": 3.13, "c": 5.02}, "sites": [["Al", "2b", "1/3", "2/3", 0], ["N", "2b", "1/3", "2/3", 0.3815]], "relaxed_in": "BEEF-vdW", "starting_structure": "a measured one from the Crystallography Open Database", "before_relaxation": {"space_group": "P6_3mc", "cell": {"a": 3.111, "c": 4.978}, "sites": [["Al", "2b", "1/3", "2/3", 0], ["N", "2b", "1/3", "2/3", 0.385]]}}, "values": {"volume_Å3_per_atom": 10.65, "density_g_per_cm3": 3.2, "formation_energy_eV_per_atom": -1.379, "band_gap_eV": 4.24, "least_direct_gap_eV": 4.24, "magnetic_order": "none"}, "measured": ["Measured at an unlisted temperature: a = 3.111 Å and c = 4.978 Å (Wyckoff, Crystal Structures, volume 1, 1963; COD 9008860). The relaxed volume is 2.1% larger. In the measured cell, the relaxed fractional coordinates put every atom within 0.01 Å of its measured place."], "notes_on_the_results": {"notes": ["Relaxed AlN: space group P6_3mc, 4 atoms in the primitive cell, 10.65 Å³ per atom, 3.20 g/cm³", "Neighbours: Al has 4 N (3 at 1.90 and 1 at 1.92 Å) [AlN₄ tetrahedron]. N has 4 Al (3 at 1.90 and 1 at 1.92 Å). The shortest Al–Al distance is 3.09 Å.", "Formation energy: −1.379 eV per atom, from fcc Al (space group Fm-3m) and N₂ molecules.", "Magnetism: no moments survive from a start with parallel spins.", "Band gap (BEEF-vdW): 4.24 eV, direct, at Γ."]}, "run_times": {"this_calculation": ["VASP, BEEF-vdW single point, 2 runs (4 atoms): 17 s (600 k-points) and 18 s (144 k-points, spin-polarised, light settings) on 16 vCPUs.", "The learned potential PET-OMat, finite-difference Hessian to precondition DFT's relaxation (4 atoms): 12 s on 4 vCPUs (AMD EPYC).", "VASP, BEEF-vdW relaxation (4 atoms, 144 k-points, 3 steps): 26 s on 16 vCPUs (Intel Xeon).", "VASP, BEEF-vdW single point with band energies (4 atoms, 320 k-points, bands at 128 k-points): 20 s on 16 vCPUs (Intel Xeon).", "Together these used 22 vCPU-minutes."]}}